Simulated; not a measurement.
{"series": "surface segregation, as the strain changes (dopant: Te; crystal: Si; face: (001)-2×1; cover: none)", "what_changes": "the strain", "about": "These values are gathered from the members' own records, and the series may have further members that aren't given here. A pair of members is compared in the methods that have both. The methods disagree on it if two put it in opposite orders, each by more than any stated margin, and it's otherwise too close to tell if one is within that margin. Signs are counted likewise. A percentage is null where the mean size is within the margin. Agreement between methods doesn't show that they're right.", "quantities": [{"quantity": "the segregation energy from a deep layer to the lowest site in the outermost layer of the atoms that it replaces, with any cover left in place, in eV", "methods_and_checks": ["Plane-wave PAW DFT on slabs in the DFT code, with no zero-point terms. The structures were relaxed with r²SCAN+rVV10, and any other method is a single point on those. This sort of step missed our check against measurements. Against 6 measured segregation enthalpies on Si(001) and Ge(001), r²SCAN+rVV10 was off by 0.29 eV on average (53% of their mean size), and too low in 4. On the same structures the error was 0.30 eV (53%) in HSE06-D3(BJ), 0.26 eV (47%) in rev-vdW-DF2, 0.28 eV (51%) in RPBE. Of 9 differences over 0.3 eV between those cases, r²SCAN+rVV10 had the right sign in 8, and was off by 0.39 eV (72%) on average. The references are all one laboratory's, from growth that may not have reached equilibrium, and no compound was checked. RPBE has no dispersion term, so can put a state that dispersion binds, as it does a large adsorbed molecule, far too high. The methods' agreement is therefore also counted without it. "], "members": [{"member": "strained by −3.0% in its plane", "note": "Its own record lists a doubt. The program warned of one of its states in HSE06-D3(BJ).", "r²SCAN+rVV10": -3.61, "HSE06-D3(BJ)": -3.75, "rev-vdW-DF2": -3.35, "RPBE": -3.39}, {"member": "strained by −1.5% in its plane", "note": "Its own record lists a doubt. The program warned of one of its states in HSE06-D3(BJ).", "r²SCAN+rVV10": -3.55, "HSE06-D3(BJ)": -3.68, "rev-vdW-DF2": -3.31, "RPBE": -3.36}, {"member": "none", "note": "Its own record lists a doubt. On a finer k-mesh, r²SCAN+rVV10 gives -3.34 eV. The program warned of one of its states in HSE06-D3(BJ).", "r²SCAN+rVV10": -3.42, "HSE06-D3(BJ)": -3.53, "rev-vdW-DF2": -3.2, "RPBE": -3.28}, {"member": "strained by +1.5% in its plane", "note": "Its own record lists a doubt. On a finer k-mesh, r²SCAN+rVV10 gives -3.1 eV. The program warned of one of its states in HSE06-D3(BJ).", "r²SCAN+rVV10": -3.23, "HSE06-D3(BJ)": -3.31, "rev-vdW-DF2": -3.04, "RPBE": -3.13}, {"member": "strained by +3.0% in its plane", "note": "Its own record lists a doubt. The program warned of one of its states in HSE06-D3(BJ).", "r²SCAN+rVV10": -3.0, "HSE06-D3(BJ)": -3.06, "rev-vdW-DF2": -2.82, "RPBE": -2.92}], "agreement": {"margin": 0.03, "all methods but RPBE": {"on_each_member's_sign": {"agree": 5, "disagree": 0}, "on_each_pair's_order": {"agree": 10, "disagree": 0}}, "all methods": {"on_each_member's_sign": {"agree": 5, "disagree": 0}, "on_each_pair's_order": {"agree": 9, "disagree": 0, "too_close_to_tell": 1}}, "HSE06-D3(BJ) against r²SCAN+rVV10": {"on_each_member's_sign": {"agree": 5, "disagree": 0}, "on_each_pair's_order": {"agree": 10, "disagree": 0}, "mean_difference": -0.104, "mean_absolute_difference_as_percent_of_the_mean_size": 3.1, "mean_absolute_difference_in_changes_between_members_as_percent_of_their_mean_size": 13.6}, "rev-vdW-DF2 against r²SCAN+rVV10": {"on_each_member's_sign": {"agree": 5, "disagree": 0}, "on_each_pair's_order": {"agree": 10, "disagree": 0}, "mean_difference": 0.218, "mean_absolute_difference_as_percent_of_the_mean_size": 6.5, "mean_absolute_difference_in_changes_between_members_as_percent_of_their_mean_size": 13.6}, "RPBE against r²SCAN+rVV10": {"on_each_member's_sign": {"agree": 5, "disagree": 0}, "on_each_pair's_order": {"agree": 9, "disagree": 0, "too_close_to_tell": 1}, "mean_difference": 0.146, "mean_absolute_difference_as_percent_of_the_mean_size": 4.3, "mean_absolute_difference_in_changes_between_members_as_percent_of_their_mean_size": 24.0}}}, {"quantity": "the segregation energy from a deep layer to the lowest site in the second outermost layer of the atoms that it replaces, with any cover left in place, in eV", "methods_and_checks": ["Plane-wave PAW DFT on slabs in the DFT code, with no zero-point terms. The structures were relaxed with r²SCAN+rVV10, and any other method is a single point on those. This sort of step missed our check against measurements. Against 6 measured segregation enthalpies on Si(001) and Ge(001), r²SCAN+rVV10 was off by 0.29 eV on average (53% of their mean size), and too low in 4. On the same structures the error was 0.30 eV (53%) in HSE06-D3(BJ), 0.26 eV (47%) in rev-vdW-DF2, 0.28 eV (51%) in RPBE. Of 9 differences over 0.3 eV between those cases, r²SCAN+rVV10 had the right sign in 8, and was off by 0.39 eV (72%) on average. The references are all one laboratory's, from growth that may not have reached equilibrium, and no compound was checked. RPBE has no dispersion term, so can put a state that dispersion binds, as it does a large adsorbed molecule, far too high. The methods' agreement is therefore also counted without it. "], "members": [{"member": "strained by −3.0% in its plane", "note": "Its own record lists a doubt. The program warned of one of its states in HSE06-D3(BJ).", "r²SCAN+rVV10": -1.49, "HSE06-D3(BJ)": -1.68, "rev-vdW-DF2": -1.22, "RPBE": -1.24}, {"member": "strained by −1.5% in its plane", "note": "Its own record lists a doubt. The program warned of one of its states in HSE06-D3(BJ).", "r²SCAN+rVV10": -1.48, "HSE06-D3(BJ)": -1.65, "rev-vdW-DF2": -1.22, "RPBE": -1.27}, {"member": "none", "note": "Its own record lists a doubt. On a finer k-mesh, r²SCAN+rVV10 gives -1.33 eV. The program warned of one of its states in HSE06-D3(BJ).", "r²SCAN+rVV10": -1.41, "HSE06-D3(BJ)": -1.55, "rev-vdW-DF2": -1.17, "RPBE": -1.23}, {"member": "strained by +1.5% in its plane", "note": "Its own record lists a doubt. On a finer k-mesh, r²SCAN+rVV10 gives -1.16 eV. The program warned of one of its states in HSE06-D3(BJ).", "r²SCAN+rVV10": -1.28, "HSE06-D3(BJ)": -1.4, "rev-vdW-DF2": -1.08, "RPBE": -1.15}, {"member": "strained by +3.0% in its plane", "note": "Its own record lists a doubt. The program warned of one of its states in HSE06-D3(BJ).", "r²SCAN+rVV10": -1.18, "HSE06-D3(BJ)": -1.24, "rev-vdW-DF2": -1.15, "RPBE": -1.23}], "agreement": {"margin": 0.03, "all methods but RPBE": {"on_each_member's_sign": {"agree": 5, "disagree": 0}, "on_each_pair's_order": {"agree": 7, "disagree": 1, "too_close_to_tell": 2}}, "all methods": {"on_each_member's_sign": {"agree": 5, "disagree": 0}, "on_each_pair's_order": {"agree": 5, "disagree": 1, "too_close_to_tell": 4}}, "HSE06-D3(BJ) against r²SCAN+rVV10": {"on_each_member's_sign": {"agree": 5, "disagree": 0}, "on_each_pair's_order": {"agree": 9, "disagree": 0, "too_close_to_tell": 1}, "mean_difference": -0.136, "mean_absolute_difference_as_percent_of_the_mean_size": 9.9, "mean_absolute_difference_in_changes_between_members_as_percent_of_their_mean_size": 37.8}, "rev-vdW-DF2 against r²SCAN+rVV10": {"on_each_member's_sign": {"agree": 5, "disagree": 0}, "on_each_pair's_order": {"agree": 7, "disagree": 1, "too_close_to_tell": 2}, "mean_difference": 0.2, "mean_absolute_difference_as_percent_of_the_mean_size": 14.6, "mean_absolute_difference_in_changes_between_members_as_percent_of_their_mean_size": 65.9}, "RPBE against r²SCAN+rVV10": {"on_each_member's_sign": {"agree": 5, "disagree": 0}, "on_each_pair's_order": {"agree": 5, "disagree": 1, "too_close_to_tell": 4}, "mean_difference": 0.144, "mean_absolute_difference_as_percent_of_the_mean_size": 12.0, "mean_absolute_difference_in_changes_between_members_as_percent_of_their_mean_size": 82.9}}}]}